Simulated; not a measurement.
{"formula": "C15H11ClO4", "space_group": "P2_1", "property": "band gap", "method": {"name": "HSE06, without phonons or spin–orbit coupling, but for the values that name the coupling", "program": "dft", "known_error": ""}, "notes": ["Coordinates of k are in the reciprocal axes of the conventional cell."], "values": {"band_gap_eV": 3.74, "gap_type": "direct", "valence_top_at": "zone-boundary point k = (0.5, 0, 0)", "conduction_bottom_at": "zone-boundary point k = (0.5, 0, 0)", "least_direct_gap_eV": 3.74, "band_gap_with_spin_orbit_eV": 3.74}, "structure": {"cell": {"a": 5.386, "b": 8.043, "c": 14.324, "beta": 95.93}, "sites": [["C", "2a", -0.0033, 0, 0.1333], ["C", "2a", 0.0476, 0.9633, 0.8395], ["C", "2a", 0.0419, 0.2986, 0.1369], ["C", "2a", 0.083, 0.6543, 0.8397], ["C", "2a", 0.0919, 0.4621, 0.6003], ["C", "2a", 0.1567, 0.6195, 0.5724], ["C", "2a", 0.1728, 0.2021, 0.6906], ["C", "2a", 0.2072, 0.9875, 0.0842], ["C", "2a", 0.2494, 0.285, 0.0861], ["C", "2a", 0.256, 0.3674, 0.6608], ["C", "2a", 0.3323, 0.1311, 0.0602], ["C", "2a", 0.3455, 0.1117, 0.7648], ["C", "2a", 0.3898, 0.6824, 0.6058], ["C", "2a", 0.4441, 0.0917, 0.3332], ["C", "2a", 0.4891, 0.4336, 0.6935], ["H", "2a", 0.0891, 0.9109, 0.424], ["H", "2a", 0.03, 0.692, 0.525], ["H", "2a", 0.1009, 0.3878, 0.8502], ["H", "2a", 0.2448, 0.6638, 0.8012], ["H", "2a", 0.1942, 0.7492, 0.0799], ["H", "2a", 0.265, 0.1442, 0.3076], ["H", "2a", 0.3455, 0.3961, 0.0668], ["H", "2a", 0.3834, 0.1899, 0.8272], ["H", "2a", 0.3779, 0.8626, 0.2606], ["H", "2a", 0.4942, 0.1203, 0.0218], ["H", "2a", 0.5229, 0.0831, 0.7377], ["O", "2a", 0.0254, 0.6411, 0.3405], ["O", "2a", 0.0374, 0.5955, 0.1359], ["O", "2a", 0.2444, 0.9566, 0.7891], ["O", "2a", 0.2976, 0.8398, 0.0594], ["Cl", "2a", 0.4811, 0.8767, 0.57]], "relaxed_in": "r²SCAN+rVV10", "starting_structure": "a measured one from the Crystallography Open Database"}, "ground_state": {"method": "r²SCAN+rVV10", "program": "dft", "energy_above_hull_meV_per_atom": 235, "band_gap_eV": 2.91, "magnetic_order": "none"}, "notes_on_the_results": {"notes": ["Spin–orbit coupling doesn't change the gap in r²SCAN on this structure, and so is taken not to change HSE06's.", "The remaining notes are on the crystal's structure and ground state.", "Its volume ends 7% smaller than in the measured structure from which it began. The calculation leaves out thermal and zero-point expansion."]}, "run_times": {"this_property": ["HSE06 single point with band energies (62 atoms, 20 k-points, bands at 6 k-points): 70 s on 32 vCPUs (Intel Xeon).", "r²SCAN single point, 2 runs (62 atoms): 16 s (20 k-points) and 17 s (60 k-points) on 16 vCPUs.", "r²SCAN single point with band energies, 2 runs (62 atoms, 20 k-points): 30 s (bands at 54 k-points) and 39 s (bands at 90 k-points) on 16 vCPUs (AMD EPYC).", "r²SCAN+SOC single point with band energies (62 atoms, 20 k-points, with a search for the band edges over many further k-points): 2.5 min on 16 vCPUs (AMD EPYC).", "Together these used 1.7 vCPU-hours.", "Of these, the runs added for a study of the band edges with spin–orbit coupling (methods run: r²SCAN, r²SCAN+SOC) used 67 vCPU-minutes.", "A calculation may also rest on runs that weren't added for it."]}}